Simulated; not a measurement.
{"formula": "Cs2AmCl6", "space_group": "I4/mmm", "property": "magnetic ordering temperature, exchange couplings and magnons", "method": {"name": "r²SCAN+rVV10 fit to collinear orders' energies, with a classical Monte Carlo", "program": "The DFT code and UppASD 6.0.2", "known_error": "Our tests had too few crystals with such spins to give its error."}, "notes": ["These values belong to the calculated collinear order, which may well not be the real one, and another order would have others.", "The couplings are from the energies of collinear orders, with the relaxed crystal held. 10 runs were made, in cells of up to 36 atoms. The k-meshes have 16 to 36 points. The order's distortion, which is averaged out of the structure, is left out of these runs too. It lowers the calculated order, so the model can understate that order's stability and its ordering temperature.", "The Curie–Weiss temperature is much rougher than an ordering temperature, and can have the wrong sign where couplings compete.", "With the same couplings, quantum spins S would have mean-field and Curie–Weiss temperatures (S + 1)/S times as large as these classical ones.", "The remaining notes are on the crystal's structure and ground state.", "Nearly all the compounds of Am from which the hull is built are copies of like elements' compounds, so a missing competing phase is likelier than usual.", "A partly filled 5f shell has several states in r²SCAN, and a calculation can end in one that is up to 0.1 eV per atom above the lowest, with another gap and another ranking of the magnetic orders. In our tests against measurement, r²SCAN bound trivalent americium too weakly, by about 0.8 eV for each Am atom, and tetravalent by 0.4. So it can make americium divalent where it really isn't.", "r²SCAN puts the filled 5f levels of americium too high and the empty ones too low, so the real gap may be much wider than r²SCAN's, as it was by 1.5 to 2 eV in our tests of three dioxides.", "r²SCAN+rVV10 can choose the wrong magnetic order, or give one to a crystal that really has none."], "caution": "Some of these results are doubtful; see the notes after them.", "structure": {"cell": {"a": 7.423, "c": 10.347}, "sites": [["Cs", "4d", 0, 0.5, 0.25], ["Am", "2a", 0, 0, 0], ["Cl", "4e", 0, 0, 0.2485], ["Cl", "8h", 0.248, 0.248, 0]], "relaxed_in": "r²SCAN+rVV10", "starting_structure": "a guess, made by putting other elements into another crystal's structure, with its cell estimated from like compounds, by learned potentials and a fit to DFT's volumes"}, "values": {"curie_temperature_K": null}, "ground_state": {"method": "r²SCAN+rVV10", "program": "dft", "energy_above_hull_meV_per_atom": 0, "magnetic_order": "ferromagnetic", "kind_of_order_is_decided_in_this_method": false}, "notes_on_the_results": {"notes": ["The fit is too poor for any of the figures below to be given as a value. Such a misfit comes from couplings of more than two spins, from orbitals that are filled differently in different orders, or from longer couplings than could be fitted.", "They are fitted to E = −Σ J e·e over pairs of unit vectors, so a positive J favours parallel spins. There are 2 couplings, out to 7.4 Å, which take in those of longer bonds. Of the couplings, 1 is too small to tell from none, and taken as none. The fit misses the energies by 0.99 meV per spin, where those energies span 5.6 meV per spin. The spins are Am 5.0 μB, by the orders' net moments. Spin–orbit coupling is left out, and the functional describes the f moments of Am badly, so what follows may be far from the truth.", "The chief couplings in meV, each with the first atom's number of such neighbours: Am–Am +0.64 (8 at 7.37 Å).", "All of one atom's couplings add up to: Am +5.08 meV.", "In the model this order is stable against every small turn, so no spiral, canting or other order lies lower.", "In a classical Monte Carlo (UppASD) it orders at 15 K, against 20 K in mean field. The Curie–Weiss temperature is +20 K for these classical spins.", "Magnons, by UppASD's linear spin-wave theory without anisotropy: their band is 4.1 meV wide, and the stiffness D of ħω = Dq² is 17 meV Å², the geometric mean of three principal values that run from 14 to 27. That is an exchange stiffness A of 0.12 pJ/m.", "The remaining notes are on the crystal's structure and ground state.", "The crystal's relaxation began in space group C2/m with 9 atoms in the primitive cell, and ended within 0.03 Å of the higher symmetry of space group I4/mmm.", "The ground state's moments on americium are the spins alone, without the orbital moments that spin–orbit coupling brings. The real moments on americium, and their order, may be quite different, or they may vanish.", "A distortion to a lower symmetry strains the crystal by up to 1.4%, which is averaged out in the structure that is given."]}, "run_times": {"this_property": ["r²SCAN+rVV10 single point, 10 runs (spin-polarised): from 18 s (18 atoms, 32 k-points) to 4.8 min (36 atoms, 16 k-points) on 16 vCPUs, summing to 18 min.", "UppASD, classical Heisenberg Monte Carlo temperature scan with the model's ground state and spin waves (2 spins and 8 couplings per cell, supercells of some thousands of spins): 18 s on 16 vCPUs (AMD EPYC).", "Together these used 4.8 vCPU-hours."]}}